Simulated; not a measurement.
{"formula": "Ba3NiZn2", "space_group": "Pnma", "property": "electric field gradients and quadrupole couplings", "method": {"name": "r²SCAN", "program": "our DFT code", "known_error": "In our tests on 74 crystals, 83 quadrupole couplings of various elements lay typically 10% from the measured ones, and within 25% four times in five, though small ones can be far off."}, "notes": ["The gradients are for atoms at rest. Vzz is the tensor's principal value of largest size. A coupling is the size of eQVzz/h, for the isotope's tabulated quadrupole moment Q (Stone, IAEA, INDC(NDS)-0833, 2021). A site's number counts its element's sites in the structure's order.", "The gradient at Ni is less sure than the known error says. In our repeats of gradients over 0.3 × 10²¹ V/m² that passed our other checks, our DFT code's and VASP's sizes differed by over a quarter at 17 of 48 sites of Ni and 12 of 44 of Ir, against 4% of all others."], "caution": "Some of these results are doubtful; see the notes after them.", "structure": {"cell": {"a": 14.172, "b": 4.433, "c": 13.469}, "sites": [["Ba", "4c", 0.0849, 0.25, 0.1343], ["Ba", "4c", 0.2049, 0.25, 0.8251], ["Ba", "4c", 0.4041, 0.25, 0.076], ["Ni", "4c", 0.133, 0.25, 0.3815], ["Zn", "4c", 0.2603, 0.25, 0.507], ["Zn", "4c", 0.4327, 0.25, 0.8296]], "relaxed_in": "r²SCAN", "starting_structure": "a calculated one from the Alexandria database"}, "values": {"sites": {"Ba1": {"Vzz_1e21_V_per_m2": -5.53, "asymmetry": 0.18, "isotope": "137Ba", "quadrupole_coupling_size_MHz": 31.5, "highest_NQR_line_MHz": 15.9}, "Ba2": {"Vzz_1e21_V_per_m2": -2.84, "asymmetry": 0.78, "isotope": "137Ba", "quadrupole_coupling_size_MHz": 16.2, "highest_NQR_line_MHz": 8.88}, "Ba3": {"Vzz_1e21_V_per_m2": -9.19, "asymmetry": 0.89, "isotope": "137Ba", "quadrupole_coupling_size_MHz": 52.4, "highest_NQR_line_MHz": 29.5}, "Ni": {"Vzz_1e21_V_per_m2": 2.27, "asymmetry": 0.2, "isotope": "61Ni", "quadrupole_coupling_size_MHz": 8.87, "highest_NQR_line_MHz": 4.47}, "Zn1": {"Vzz_1e21_V_per_m2": -5.24, "asymmetry": 0.63, "Vzz_axis": "towards a neighbouring Ni", "isotope": "67Zn", "quadrupole_coupling_size_MHz": 15.5, "highest_NQR_line_MHz": 4.35}, "Zn2": {"Vzz_1e21_V_per_m2": 5.31, "asymmetry": 0.97, "isotope": "67Zn", "quadrupole_coupling_size_MHz": 15.7, "highest_NQR_line_MHz": 4.16}}}, "ground_state": {"method": "r²SCAN", "program": "our DFT code", "energy_above_hull_meV_per_atom": 67, "magnetic_order": "none"}, "notes_on_the_results": {"notes": ["At Ba1, Ba2, Ba3 and Ni, a coarser mesh of k-points may change the gradient by up to a quarter, or by 0.04 × 10²¹ V/m² where it is small.", "Where the asymmetry is near 1, Vzz's sign and axis say little."]}, "run_times": {"this_property": ["Our DFT code, r²SCAN single point with electric field gradients, 2 runs (24 atoms): 91 s (108 k-points) and 2.1 min (224 k-points) on 16 vCPUs (Intel Xeon)."]}}